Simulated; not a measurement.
{"formula": "Sc2Se3", "space_group": "Fddd", "property": "point defect", "of": {"defect": "Se vacancy", "site": ["Se", "16e", 0.3704, 0.125, 0.125]}, "method": {"name": "DD-RSH-CAM supercell at one k-point, with the atoms held where r²SCAN left them after a search in PBEsol, and corrected for its size", "program": "VASP 6.6.1, with our DFT code for the band gap and the permittivities, and pydefect 0.10.1 for the correction", "known_error": "Seven anion vacancies' levels were 0.2 eV from measured ones on average."}, "notes": ["A shallow level's depth isn't the hybrid's own, since the model takes its mass and permittivity from the study in r²SCAN."], "caution": "Some of these results are doubtful; see the notes after them.", "values": {"host_band_gap_eV": 1.71, "stable_charges": [2, 1, 0], "further_charges_may_be_stable": true, "transition_levels": [{"charges": "+2/+1", "above_valence_band_eV": 1.65, "below_conduction_band_eV": 0.06, "kind": "shallow donor"}, {"charges": "+1/0", "above_valence_band_eV": 1.7, "below_conduction_band_eV": 0.02, "kind": "shallow donor"}]}, "structure": {"origin_choice": 2, "cell": {"a": 7.724, "b": 10.88, "c": 23.077}, "sites": [["Sc", "16g", 0.125, 0.125, 0.042], ["Sc", "16g", 0.125, 0.125, 0.3762], ["Se", "16e", 0.3704, 0.125, 0.125], ["Se", "32h", 0.1198, 0.3722, 0.2066]], "relaxed_in": "r²SCAN", "starting_structure": "a calculated one from the Materials Project"}, "ground_state": {"method": "r²SCAN", "program": "our DFT code", "energy_above_hull_meV_per_atom": 0, "magnetic_order": "none"}, "notes_on_the_results": {"notes": ["Charges from +2 to 0 were calculated, in a supercell of 60 atoms whose images lie 10.9 Å apart. There, at one mean-value k-point, away from Γ, VASP relaxed six defect structures with PBEsol, and then, with r²SCAN, the best at each charge that the defect held. A relaxation stops, often at its first step in the second functional, once it is predicted to gain under 4 meV more in the first or 8 meV in the second, and that gain is counted. One that runs out of steps may have up to 50 meV left. The size correction (after Kumagai and Oba) uses a static permittivity of 21 to 22 by axis. Of two sites it is on the one that is lowest at a charge of +2, by 0.04 eV in PBEsol. Its other charges were started only there, and on another site its levels may differ.", "VASP then ran DD-RSH-CAM on two of the defect's structures and on the perfect cell, with the atoms held. Those are the states that were stable in r²SCAN or might become so, and the hybrid hasn't tested any other charge. The valence-band top is the perfect cell's highest level, moved by r²SCAN's step from its k-point to the true top, and the gap of 1.7 eV is DD-RSH-CAM's by our DFT code. DD-RSH-CAM's share of exact exchange falls from 100% at short range to 12% at long range, which is the inverse of the crystal's electronic permittivity, and is half way between at 0.4 Å.", "As the Fermi level rises through the gap, the defect's charge goes from +2 to +1, then 0. (+2/+1) is shallow: no deeper state of its electron was found, and a hydrogen-like model with a calculated band mass of 0.52 free-electron masses binds it by roughly 0.063 eV. (+1/0) is shallow: no deeper state of its electron was found, and a hydrogen-like model with a calculated band mass of 0.52 free-electron masses binds it by roughly 0.016 eV. No negative state was found to be stable in the gap.", "Counting from the valence-band top, the study from r²SCAN's energies, in HSE06's gap of 1.5 eV, has (+2/+1) shallow, about 0.063 eV from the conduction-band bottom by a hydrogen-like model; (+1/0) shallow, about 0.016 eV from the conduction-band bottom by a hydrogen-like model.", "At a charge of +2, its 4 nearest Sc (at first 2.69 to 2.72 Å away) move about 0.3 Å outwards.", "In DD-RSH-CAM some of the charge is in a band at a charge of +1, so that state is left out.", "No run was made at a negative charge, since the search stops where PBEsol shows no level of the defect's own for more electrons, so such a state isn't ruled out.", "These further numbers aren't settled. A state at a charge of +1 isn't counted, since some of the charge is in a band. If it is counted, then by DD-RSH-CAM's own states, at +2 and +1, (+2/+1) lies 0.05 eV inside the conduction band. The energy of so spread an electron depends on the cell. At its one k-point, the perfect crystal's lowest empty level lies 0.44 eV above the conduction-band bottom, and the electron gains up to 0.19 eV by exchange with itself.", "The remaining notes are on the crystal's structure and ground state.", "At its size, the gap in r²SCAN is typically 20 to 40% too narrow, by our tests, and can be under half the real one."]}, "run_times": {"this_property": ["Our DFT code, r²SCAN DFPT permittivity and Born charges with their ground state (20 atoms, 48 k-points, further k-points of its own for the field's response): 1.9 min on 16 vCPUs (AMD EPYC).", "Our DFT code, RPA@r²SCAN dielectric matrix at one q-point with its ground state (20 atoms, 2 k-points, 2,022 empty bands, 150 eV screening cutoff): 77 s on 16 vCPUs (AMD EPYC).", "Our DFT code, DD-RSH-CAM single point (20 atoms, 32 k-points): 82 min on 32 vCPUs (AMD EPYC).", "Our DFT code, r²SCAN single point (20 atoms, 25 k-points): 17 s on 4 vCPUs (Intel Xeon Platinum 8488C).", "Our DFT code, HSE06 single point (20 atoms, 32 k-points): 48 min on 32 vCPUs (AMD EPYC).", "Our DFT code, r²SCAN single point with band energies (20 atoms, 63 k-points, bands at 4 k-points): 27 s on 4 vCPUs (AMD EPYC).", "Our DFT code, r²SCAN DFPT Γ-point phonons, permittivity and Born charges with their ground state (20 atoms, 48 k-points, further k-points of its own for the field's response): 8 s on one H100 GPU.", "pydefect, finite-size charge corrections, 7 runs: 2 to 3 s each on 4 vCPUs, summing to 15 s.", "Its runs, timed or not, include those on the perfect crystal, and the semilocal search for the defect's structures."]}}